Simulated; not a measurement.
{"formula": "MgPt5As", "space_group": "P4/mmm", "property": "optical response and colour of a metal", "method": {"name": "r²SCAN", "program": "dft", "known_error": "In our tests on 21 metals, its reflectance near 633 nm missed the measured one by 4 percentage points in the median, but by 19 to 28 in copper, TiN and AuAl₂, and in an earlier test by 38 in VN."}, "notes": ["The spectrum is that of independent particles, without local fields or spin–orbit coupling. The free electrons' damping isn't calculated, but taken as 0.1 eV. The transitions between bands are smeared by 0.1 eV, and their lifetimes, which would smooth peaks and dips, are left out.", "A reflectance is a flat surface's at normal incidence, and the colour is that of its mirror reflection in daylight. They and ε are means over polarisations. The film is free-standing and has that mean ε, and the sunlight is AM1.5G. The sphere is far smaller than the wavelength, and a value for a range is a mean over photon energy.", "The lowest plasmon is taken as the first energy at which ε₁ rises through zero with an ε₂ under 2, or under 5 if that zero is sharp. The strongest peak of energy loss can lie far higher. Over 8 eV ε₁ often grazes zero, so the plasmon can be many eV wide, and another zero could have counted. Its energy hasn't been tested against measurement."], "structure": {"cell": {"a": 3.948, "c": 7.126}, "sites": [["Mg", "1a", 0, 0, 0], ["Pt", "1c", 0.5, 0.5, 0], ["Pt", "4i", 0, 0.5, 0.2793], ["As", "1d", 0.5, 0.5, 0.5]], "relaxed_in": "r²SCAN", "starting_structure": "a calculated one from the Materials Project"}, "values": {"unscreened_plasma_energy_of_free_electrons_eV": 4.33, "polarisation_of_plasmon_and_onset": "none, as they are those of the mean ε", "lowest_plasmon_eV": 19.95, "interband_onset_eV": null, "reflectance_percent": {"450 nm": 65, "550 nm": 67, "633 nm": 66, "650 nm": 65}, "permittivity_at_633_nm": {"ε1": -3.1, "ε2": 43}, "interband_ε2": {"0.5 eV": 19, "0.75 eV": 18, "1 eV": 30, "1.25 eV": 40, "1.5 eV": 46, "2 eV": 41, "3 eV": 14, "5 eV": 6.5}, "plasmonic_quality_−ε1/ε2_at_633_nm": 0.07, "colour_CIELAB": {"L*": 85, "a*": -1, "b*": 1, "C*": 1}, "sunlight_absorbed_by_an_opaque_piece_percent": 37, "daylight_through_a_10_nm_film_percent": 12, "width_of_hyperbolic_range_eV": 0.0, "absorption_of_a_small_sphere_in_water_um2_per_um3": {"400 to 700 nm": 11, "700 to 1350 nm": 2.7}, "mean_interband_ε2_from_800_to_2500_nm": 31}, "ground_state": {"method": "r²SCAN", "program": "dft", "energy_above_hull_meV_per_atom": 0, "magnetic_order": "none"}, "notes_on_the_results": {"notes": ["The DFT code found the electrons' ground state again for the spectrum, with its own PAW datasets, at the structure that an earlier build had relaxed. The spectrum's ε₁ includes, at each photon energy, the part from the empty bands above those that are summed, and from the atoms' cores where their datasets allow that.", "The mean ε₁ first rises through zero at 0.67 eV, but with an ε₂ of 24 that is too damped to count as a plasmon. The lowest zero that is sharp, or has little loss, is the plasmon at 19.95 eV.", "Up to 8 eV, the mean ε₂ of the transitions between bands has a local peak of 46 at 1.6 eV. It is already over 1 at 0.3 eV, the lowest energy that is looked at, so no onset is given. A clear window, in which it stays under 1 just above the plasmon, is looked for only where the plasmon lies under 5 eV.", "At 633 nm, depending on the polarisation, it reflects 64% across c and 70% along c, a contrast of 6 points.", "The absorption of a small sphere of it in water has no strong, clear peak between 0.5 and 5 eV, but rises to 73 μm² per μm³ by 5 eV. The sphere's plasmon needs ε₁ near −3.5 and a small ε₂.", "From 5.28 eV to 6.16 eV, ε₁ is negative for one polarisation and positive for another, and that is the widest of several such stretches. But to count as hyperbolic it has to be larger in size than ε₂ in both, and no such range is 0.05 eV wide. Within that stretch it comes nearest at 5.54 eV, where ε is −0.97 + 6.0i across c and 0.84 + 5.2i along c.", "ε₁ only grazes zero at the plasmon of 19.95 eV, so a small change in ε₁ would remove that crossing. From 19.78 eV, where it turns negative, up to the plasmon, it stays within 0.01 of zero. At energies just above the plasmon it stays under 0.04, and it turns negative again at 20.40 eV. Its widest positive stretch after that is from 21.05 eV to the spectrum's end, at 24.00 eV."]}, "run_times": {"this_property": ["r²SCAN single point with independent-particle optics (7 atoms, 512 k-points, 60 empty bands, k·p interpolation between the k-points): 20 s on 16 vCPUs (Intel Xeon)."]}}